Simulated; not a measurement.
{"formula": "YPdIn", "space_group": "P-62m", "property": "phonon-limited electrical resistivity", "method": {"name": "Harmonic phonons and their coupling to the electrons by linear response in r²SCAN, without spin–orbit coupling, and then the Boltzmann equation, whose result our own script scales to the converged plasma energy", "program": "dft", "known_error": "In our tests it gave 0.35 to 1.6 times the measured resistivities of 37 compounds, and typically 0.85 times."}, "notes": ["The mesh of phonons stands for a supercell 11 Å wide. The electrons' smearing of 0.4 eV, with which the phonons were calculated, can hide a weak charge-density wave. For the sums over the Fermi surface, the phonons and their coupling were interpolated onto a much denser mesh.", "The resistivity that is given without an axis is the inverse of the conductivity's mean over directions, the mean free path is a mean too, and the plasma energy a root mean square.", "In our tests on 20 superconductors, λ in r²SCAN was typically 1.5 times the value inferred from experiment."], "caution": "Some of these results are doubtful; see the notes after them.", "values": {"resistivity_300K_microohm_cm": 51, "resistivity_by_axis_300K_microohm_cm": {"a": 78, "c": 30}, "resistivity_rise_300K_percent_per_K": 0.35, "resistivity_77K_microohm_cm": 10, "resistivity_of_8nm_wire_along_best_of_three_axes_300K_microohm_cm": 35, "current_weighted_mean_free_path_300K_nm": 4.4, "drude_lifetime_300K_fs": 6.7, "electronic_thermal_conductivity_by_wiedemann_franz_300K_W_per_m_K": 14, "plasma_energy_eV": 3.8, "plasma_energy_by_axis_eV": {"a": 2.9, "c": 5.1}, "root_mean_square_fermi_speed_1e6_m_per_s": 0.36, "states_of_both_spins_at_fermi_level_per_eV_per_atom": 0.91, "electron_phonon_coupling_lambda": 0.75, "transport_electron_phonon_coupling": 0.73, "phonon_energy_below_which_half_of_the_transport_coupling_lies_meV": 13, "phonon_energy_below_which_half_of_the_resistivity_at_77K_lies_meV": 11}, "structure": {"cell": {"a": 7.7, "c": 3.814}, "sites": [["Y", "3f", 0.4078, 0, 0], ["Pd", "1a", 0, 0, 0], ["Pd", "2d", "1/3", "2/3", 0.5], ["In", "3g", 0.7408, 0, 0.5]], "relaxed_in": "r²SCAN", "starting_structure": "a calculated one from the Materials Project"}, "ground_state": {"method": "r²SCAN", "program": "dft", "energy_above_hull_meV_per_atom": 0, "magnetic_order": "none"}, "notes_on_the_results": {"notes": ["The density of states is averaged over much less than 0.1 eV, and a mean over that range differs from it.", "In μΩ cm, the resistivity is 1207 times the transport coupling, λ_tr, over the square of the plasma energy in eV, times 0.98 for how fully 300 K excites the phonons, and times 0.84 for the rest: the current favours the states that scatter least, and the bands change within kT of the Fermi level. The rise with temperature and the value at 77 K are by Ziman's formula, which at 77 K lay 10 to 80% above the full Boltzmann equation in our tests.", "The wire is a square one along c, the best of three directions at right angles, whose walls scatter every electron diffusely. Wires in other directions may differ: in our two tests on cubic metals, they gave up to 7% more in NiAl, and about twice as much in ReO₃.", "The mean free path isn't scaled to the converged plasma energy, and its convergence with the mesh for the Fermi surface wasn't checked. With an eighth of the points on the mesh for the Fermi surface, the resistivity comes out 13% lower, and changes by up to 21% along single directions, and the wire's differs by 9%. The density of states on the mesh for the Fermi surface is 6% above the converged one, so λ is probably about as much too high. The figure that is given for the states at the Fermi level is the converged one, and not the mesh's. There were 2 runs, in which the phonons' mesh, the k-points and the Fermi surface's mesh stood for supercells of the following widths. At 11, 34 and 92 Å, the Fermi surface wasn't well resolved, and λ was 0.76. The run at 11, 34 and 137 Å gave this result. The phonons' own mesh wasn't refined. At q = (0, 0, 0.5) and q = (0.5, 0, 0.5) in the reciprocal axes of the cell that is given, where a distortion would double the primitive cell, the phonons are merely interpolated, so an instability there could be missed.", "The Fermi level lies on a narrow peak, where the density of states is 43% above its mean over about 0.2 eV either way. The smeared phonons don't feel that peak, and scattering would wash it out, so λ may be too high. Spin fluctuations are left out, and if they are strong here they would add to the resistivity.", "The remaining notes are on the crystal's structure and ground state.", "Learned potentials relaxed some other structures of this formula and put them higher, and DFT didn't calculate them, so one may still be lower."]}, "run_times": {"this_property": ["r²SCAN single point, 2 runs (9 atoms): 13 s (54 k-points) and 37 s (637 k-points) on 4 vCPUs (AMD EPYC).", "r²SCAN relaxation (9 atoms, 250 k-points, 7 steps): 42 s on 4 vCPUs (AMD EPYC).", "r²SCAN relaxation (9 atoms, 637 k-points, 6 steps): 21 s on 16 vCPUs (AMD EPYC).", "r²SCAN DFPT electron–phonon coupling with its ground state, Boltzmann resistivity and Eliashberg equations, 2 runs (9 atoms, 324 k-points, 12-point q-mesh): 35 min (6,144-point fine k- and q-mesh) and 73 min (20,736-point fine k- and q-mesh) on 60 vCPUs.", "Together these used 109 vCPU-hours."]}}